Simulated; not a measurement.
{"formula": "MgSnN2", "space_group": "I-42d", "property": "dielectric response", "method": {"name": "r²SCAN perturbation theory, at 0 K", "program": "dft", "known_error": "In our tests against measurements, in r²SCAN, electronic permittivities of main-group and closed-shell compounds were typically 4% too high (65 crystals), and static ones under 20 were 4% off (85, mostly measured at room temperature)."}, "notes": ["In our tests on crystals that have gaps under 1.5 eV and no Pb or Bi, the electronic permittivity was up to 40% off.", "The indices and the reflectance, at normal incidence, hold well below the gap and above the vibrations, and the polarisability is by Clausius and Mossotti's relation. A single permittivity is a mean over directions, and the single index and the reflectance follow from the mean electronic permittivity. The principal indices are listed lowest first, and the birefringence is their spread.", "Tensors have x along a and y in the plane of a and b, and a Born tensor is that of the atom at its site's listed position, with a row for each direction of the field.", "The listed frequencies are harmonic, at Γ and transverse, with each degenerate set given once. Stability away from Γ wasn't calculated.", "The static permittivity is for a cell that keeps its shape, so it leaves out any part from a piezoelectric strain.", "The values leave out spin–orbit coupling.", "The remaining notes are on the crystal's structure and ground state.", "The gap in r²SCAN is typically 20 to 30% too narrow, by our tests."], "caution": "Some of these results are doubtful; see the notes after them.", "structure": {"cell": {"a": 4.83, "c": 9.564}, "sites": [["Mg", "4a", 0, 0, 0], ["Sn", "4b", 0, 0, 0.5], ["N", "8d", 0.254, 0.25, 0.125]], "relaxed_in": "r²SCAN", "starting_structure": "a calculated one from the Open Quantum Materials Database"}, "values": {"static_permittivity": 9.59, "electronic_permittivity": 5.65, "ionic_permittivity": 3.93, "refractive_index": 2.38, "principal_refractive_indices": [2.35, 2.35, 2.433], "birefringence": 0.083, "reflectance_below_the_gap": 0.166, "electronic_polarisability_Å3_per_formula_unit": 8.1, "static_permittivity_tensor": [[9.29, 0, 0], [0, 9.29, 0], [0, 0, 10.2]], "electronic_permittivity_tensor": [[5.52, 0, 0], [0, 5.52, 0], [0, 0, 5.92]], "born_charges_e": [{"site": "Mg", "mean": 1.89, "tensor": [[1.98, 0.25, 0], [-0.25, 1.98, 0], [0, 0, 1.7]]}, {"site": "Sn", "mean": 3.23, "tensor": [[3.05, -0.59, 0], [0.59, 3.05, 0], [0, 0, 3.59]]}, {"site": "N", "mean": -2.56, "tensor": [[-2.38, 0, 0], [0, -2.65, 0.45], [0, 0.38, -2.65]]}], "infrared_active_frequencies_cm-1": [169, 233, 277, 336, 481, 492, 538, 607, 621], "permittivity_that_each_adds": [0.03, 0.1, 0.04, 0.05, 0.66, 1.02, 1.48, 0.25, 0.3], "other_optical_frequencies_cm-1": [207, 373, 500, 559, 597, 657], "highest_polar_longitudinal_frequency_cm-1": 707}, "ground_state": {"method": "r²SCAN", "program": "dft", "energy_above_hull_meV_per_atom": 21, "magnetic_order": "none"}, "notes_on_the_results": {"notes": ["The k-mesh may be coarse for the vibrations. It wasn't refined further, since a small error in their forces would change the static permittivity by under 4%.", "The least direct gap is only 1.50 eV in r²SCAN, whose gaps are usually too narrow, so the electronic permittivity and the figures that grow with it may be too large. In our tests r²SCAN's ε∞ was 7% above measurement in GaAs, but 29% in Cu₂O, whose band edge has d states.", "Of the 3.93 that the ions add to the mean permittivity, 1.48 comes from the vibration at 538 cm⁻¹ (kinetic energy 84% N), 1.02 from that at 492 cm⁻¹ (72% N and 26% Mg) and 0.66 from that at 481 cm⁻¹ (71% N and 29% Mg). The lowest vibration that adds 0.1 or more is at 233 cm⁻¹ (59% Mg, 24% Sn and 17% N), and adds 0.10. The polar vibrations' mean frequency, weighted by what each adds and taken over inverse squares, is 487 cm⁻¹. That leaves out those under 233 cm⁻¹, which together add only 0.03.", "The lowest optical vibration's kinetic energy is 88% Sn, and the highest one's 100% N.", "The remaining notes are on the crystal's structure and ground state.", "The crystal lies 21 meV per atom above another structure of this formula, one from the Materials Project in space group Pna2_1."]}, "run_times": {"this_property": ["r²SCAN DFPT Γ-point phonons, permittivity and Born charges with their ground state (8 atoms, 200 k-points, further k-points of its own for the field's response): 28 s on 16 vCPUs (AMD EPYC)."]}}